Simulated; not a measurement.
{"formula": "SrGa2Te2Se2", "space_group": "Cccm", "property": "lattice thermal conductivity", "of": {"temperature_K": 600}, "method": {"name": "the phonons' Boltzmann equation with three-phonon, four-phonon and isotope scattering, and wave-like tunnelling between branches, on forces from r²SCAN+rVV10", "program": "The DFT code, phono3py 4.13 and FourPhonon 1.3, with our own scripts for the force constants", "known_error": "In our test of r²SCAN near 300 K on 7 crystals with such strongly damped phonons, it was typically a factor of 1.4 from the measured value, and mostly too low."}, "notes": ["Te and Se are ordered here on sites with like surroundings, over which a real sample may mix them at random. The conductivity is the ordered model's. Scattering by disorder is left out, so the disordered alloy's may be several times lower, above all where it mixes unlike masses.", "The conductivity is a mean over directions, for the perfect lattice as it is at 0 K, whether or not that survives to this temperature.", "The force constants were fitted to the forces in 100 randomly displaced supercells, with Born charges found by perturbation theory with r²SCAN.", "The strongest bonds set the cubic forces' share, which says little of a loosely held atom.", "The carriers' medians are weighted by the heat that each mode carries, and that of the free path needn't be the product of the other two. These medians follow whichever modes still carry the heat, so more scattering can raise them.", "The carriers' speed along a direction is only its part that way, and the figures that name no direction are of the mean.", "Branches are counted from the lowest at each wavevector.", "The phonons' mesh has 550 wavevectors, and a listed mode's share of the heat is that of all its equivalent wavevectors together. The modes nearest Γ also stand for the longer waves that the mesh misses, so their shares, and those of the lowest frequencies, depend on the mesh. The four-phonon rates are sampled at random, so the lifetime and share of a mode that is scattered mostly that way can be far off.", "Tunnelling between branches is in the conductivity, and is left out of the shares of the heat and of the medians.", "Wavevectors q are in the reciprocal axes of the conventional cell.", "The values leave out spin–orbit coupling.", "The remaining notes are on the crystal's structure and ground state.", "The gap in r²SCAN+rVV10 is typically 20 to 30% too narrow, by our tests."], "caution": "Some of these results are doubtful; see the notes after them.", "structure": {"cell": {"a": 6.536, "b": 11.247, "c": 11.407}, "sites": [["Sr", "4a", 0, 0, 0.25], ["Ga", "8l", 0.0121, 0.2629, 0], ["Te", "8k", 0.25, 0.25, 0.3258], ["Se", "8l", 0.228, 0.0843, 0]], "relaxed_in": "r²SCAN+rVV10", "starting_structure": "a calculated one, made by putting other elements into a structure from the Materials Project or the Crystallography Open Database and relaxing it with the learned potential PET-OMat"}, "values": {"conductivity_W_per_m_K": 0.82, "conductivity_by_axis_W_per_m_K": {"a": 1.3, "b": 0.65, "c": 0.55}, "isotopically_pure_conductivity_W_per_m_K": 0.83, "conductivity_in_100_nm_grains_W_per_m_K": 0.7, "conductivity_by_axis_within_one_100_nm_grain_W_per_m_K": {"a": 1.1, "b": 0.57, "c": 0.47}, "frequency_below_which_heat_is_carried_in_100_nm_grains_cm-1": {"50%": 40, "90%": 111}, "percent_of_heat_by_the_lowest_three_branches_in_100_nm_grains": 53, "lattice_thermal_diffusivity_mm2_per_s": 0.6, "isochoric_heat_capacity_MJ_per_m3_K": 1.37, "heat_carriers": {"median_free_path_nm": 8.8, "median_speed_km_per_s": 1.7, "median_lifetime_ps": 4.9, "percent_of_heat_capacity_that_carries_half_the_heat": 1.3}, "heat_carriers_along_the_best_direction": {"median_speed_km_per_s": 1.5, "median_lifetime_ps": 4.6, "percent_of_heat_capacity_that_carries_half_the_heat": 0.75}, "heat_carriers_along_the_worst_direction": {"median_speed_km_per_s": 1.3, "median_lifetime_ps": 5.2, "percent_of_heat_capacity_that_carries_half_the_heat": 0.53}, "frequency_below_which_heat_is_carried_cm-1": {"50%": 36, "90%": 104}, "percent_of_heat_by_frequency_cm-1": {"0 to 20": 28, "20 to 40": 29, "40 to 60": 19, "60 to 80": 9, "80 to 100": 5, "100 to 120": 4, "120 to 140": 1, "140 to 160": 1, "160 to 180": 0, "over 180": 5}, "percent_of_heat_by_branch": {"1": 16, "2": 23, "3": 21, "4": 5, "5": 3, "6": 2, "7 to 42": 31}, "modes_that_carry_the_most_heat": [{"branch": 3, "at": "q = (1/11, 0, 0)", "equivalent_wavevectors": 2, "frequency_cm-1": 19, "speed_km_per_s": 4.0, "lifetime_ps": 52, "percent_of_heat": 6.3}, {"branch": 2, "at": "q = (1/11, 1/5, 0)", "equivalent_wavevectors": 4, "frequency_cm-1": 17, "speed_km_per_s": 2.1, "lifetime_ps": 30, "percent_of_heat": 2.2}, {"branch": 3, "at": "q = (1/11, 1/5, 0)", "equivalent_wavevectors": 4, "frequency_cm-1": 26, "speed_km_per_s": 3.3, "lifetime_ps": 11, "percent_of_heat": 2.0}, {"branch": 2, "at": "q = (1/11, 0, 1/5)", "equivalent_wavevectors": 4, "frequency_cm-1": 16, "speed_km_per_s": 2.1, "lifetime_ps": 27, "percent_of_heat": 1.9}, {"branch": 3, "at": "q = (1/11, 1/5, 1/5)", "equivalent_wavevectors": 8, "frequency_cm-1": 30, "speed_km_per_s": 3.1, "lifetime_ps": 5.8, "percent_of_heat": 1.7}, {"branch": 3, "at": "q = (1/11, 0, 1/5)", "equivalent_wavevectors": 4, "frequency_cm-1": 26, "speed_km_per_s": 3.4, "lifetime_ps": 9.3, "percent_of_heat": 1.7}, {"branch": 3, "at": "q = (0, 1/5, 0)", "equivalent_wavevectors": 2, "frequency_cm-1": 19, "speed_km_per_s": 3.1, "lifetime_ps": 16, "percent_of_heat": 1.7}, {"branch": 3, "at": "q = (0, 0, 1/5)", "equivalent_wavevectors": 2, "frequency_cm-1": 19, "speed_km_per_s": 3.2, "lifetime_ps": 15, "percent_of_heat": 1.6}], "heat_capacity_weighted_anharmonic_linewidth_percent_of_frequency": 4.1, "cubic_forces_at_classical_thermal_displacements_percent_of_harmonic": 27, "four_phonon_percent_of_heat_carrying_phonons_scattering": 16, "tunnelling_percent_of_conductivity": 16}, "ground_state": {"method": "r²SCAN+rVV10", "program": "dft", "energy_above_hull_meV_per_atom": 21, "magnetic_order": "none"}, "notes_on_the_results": {"notes": ["The conductivity would be 19% higher without four-phonon scattering, and unchanged in the relaxation-time approximation.", "Our own correction for the longest sound waves, which phono3py's mesh samples poorly, gives 9% of the conductivity.", "The grains' walls are taken to scatter every phonon. The conductivity in grains includes 0.14 W/(m K) of tunnelling, which was calculated again with the walls' scattering added to the modes' widths. The values by axis within one grain include tunnelling.", "Tunnelling isn't calculated again for the mean values without four-phonon scattering and with one isotope of each element, but is held at 0.14 W/(m K).", "By the fitted force constants, the lowest optical mode at Γ is 36 cm⁻¹, moving the atoms mostly along b, with 45% of its kinetic energy on Te, 22% on Se, 16% on Ga and 16% on Sr; and the lowest mode of the waves that double the cell, at q = (0, 0, 1/2), is 21 cm⁻¹, moving the atoms mostly along b, with 42% of its kinetic energy on Te, 23% on Se, 19% on Ga and 16% on Sr. Under 40 cm⁻¹ the fit can be off by tens of cm⁻¹, and can hide a weak instability. A mode can be low because its atoms are heavy, so these shares needn't show which atom is held most loosely.", "At 600 K its phonons are strongly damped. Heat then also shifts their frequencies, which is left out, and can change the value by a third or more.", "A separate calculation of its harmonic spectrum, by frozen waves, found no imaginary mode at its own wavevectors."]}, "run_times": {"this_property": ["Drawing of randomly displaced supercells: 2 s on 4 vCPUs (AMD EPYC).", "r²SCAN+rVV10 single point, 104 runs: from 10 s (42 atoms, 6 k-points) to 36 s (70 atoms, 4 k-points) on 16 vCPUs (AMD EPYC), summing to 37 min.", "r²SCAN DFPT permittivity and Born charges with their ground state (14 atoms, 75 k-points, further k-points of its own for the field's response): 61 s on 16 vCPUs (AMD EPYC).", "phono3py and FourPhonon, phonon Boltzmann transport with three-phonon scattering and randomly sampled four-phonon processes, after a fit of force constants to given forces (14 atoms, 550 three-phonon q-points): 4.1 min on 16 vCPUs (AMD EPYC).", "Together these used 11 vCPU-hours."]}}